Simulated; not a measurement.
{"formula": "YHf2Co2", "space_group": "I4/mmm", "property": "plasma frequency and Fermi velocity", "method": {"name": "r²SCAN", "program": "The DFT code and BoltzTraP2 26.3.1", "known_error": "In our tests on 28 metals, its plasma frequencies missed the measured ones by 13% in the median and were mostly too high, most of all in the magnets Fe and FeSn, at 1.7 and 2.6 times the measured."}, "notes": ["BoltzTraP2 interpolated the bands from 180 irreducible k-points. The sums over the Fermi surface are at 300 K, without spin–orbit coupling. The plasma frequency is Drude's, unscreened. All electrons are taken to have one mean free path λ, which isn't calculated. Correlations that make electrons heavier are left out.", "The remaining notes are on the crystal's structure and ground state.", "r²SCAN puts the magnetic metals Cr, Fe and Co too low in energy beside many of their compounds, so one that has been made can seem unstable, most of all where that element is among its competing phases."], "values": {"plasma_frequency_eV": 3.57, "rms_fermi_velocity_1e5_m_per_s": 4.07, "resistivity_times_mean_free_path_1e-16_ohm_m2": 16.5, "lowest_plasma_frequency_eV": 3.49, "highest_plasma_frequency_eV": 3.74, "resistivity_times_mean_free_path_along_best_axis_1e-16_ohm_m2": 14.3, "resistivity_times_mean_free_path_along_worst_axis_1e-16_ohm_m2": 17.8}, "structure": {"cell": {"a": 4.348, "c": 10.062}, "sites": [["Y", "2a", 0, 0, 0], ["Hf", "4d", 0, 0.5, 0.25], ["Co", "4e", 0, 0, 0.3909]], "relaxed_in": "r²SCAN", "starting_structure": "a calculated one from the Open Quantum Materials Database"}, "ground_state": {"method": "r²SCAN", "program": "dft", "energy_above_hull_meV_per_atom": 192, "magnetic_order": "none"}, "notes_on_the_results": {"notes": ["The plasma frequency is 3.49 eV in the ab plane and 3.74 along c, with a root mean square of 3.57. On their own k-mesh, these sums have 0.56 states per eV and atom at the Fermi level.", "The resistivity times λ is 17.8 × 10⁻¹⁶ Ω m² in the ab plane and 14.3 along c, with a harmonic mean of 16.5."]}, "run_times": {"this_property": ["r²SCAN single point with band energies, 3 runs (5 atoms, 512 k-points): from 15 s (bands at 89 k-points) to 30 s (bands at 320 k-points) on 4 vCPUs (AMD EPYC), summing to 64 s.", "BoltzTraP2, band interpolation and Boltzmann transport, 2 runs (5 atoms, 4 bands): 3 s (89 irreducible k-points) and 4 s (180 irreducible k-points) on 4 vCPUs (Intel Xeon).", "Together these used 4.7 vCPU-minutes."]}}